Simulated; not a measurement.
{"formula": "LaZrGe", "space_group": "I4/mmm", "property": "magnetic moments under pressure", "method": {"name": "r²SCAN, from cells of slightly less and more volume with the shape and atoms relaxed, at 0 K", "program": "dft", "known_error": "In our tests of r²SCAN on three strongly magnetic metals, the net moment's fall with pressure was within 12% of the measured one in two of them, but three times too small in YFe₂, and in 29 crystals whose d ln m/d ln V was 1 or more, another meta-GGA found no magnetic order in half, and typically differed by a factor of two in the rest."}, "notes": ["The remaining notes are on the crystal's structure and ground state.", "r²SCAN can give a metal moments that are too large, or that the real one lacks, and can choose the wrong order."], "caution": "Some of these results are doubtful; see the notes after them.", "structure": {"cell": {"a": 4.303, "c": 16.856}, "sites": [["La", "4e", 0, 0, 0.1773], ["Zr", "4c", 0, 0.5, 0], ["Ge", "4e", 0, 0, 0.3821]], "relaxed_in": "r²SCAN", "starting_structure": "a guess, made by putting other elements into a structure that a learned potential had relaxed, and scaling its cell"}, "values": {"log_moment_slope_with_log_volume": 2.9, "hydrostatic_bulk_modulus_GPa": 63.4}, "ground_state": {"method": "r²SCAN", "program": "dft", "energy_above_hull_meV_per_atom": 38, "magnetic_order": "ferromagnetic"}, "notes_on_the_results": {"notes": ["With 2% less and more volume (steps of 0.02 in ln V), and the shape and atoms relaxed, in the same magnetic order, the pressure changes by +1.29 and −1.24 GPa, which is a bulk modulus of 63.4 GPa. Each 1% of volume changes a by 0.34% and c by 0.32%.", "The integral of the spin density's size, which is 0.55 μB per atom, changes by −6.70% when squeezed and by +4.91% when stretched, so d ln m/d ln V is 2.90. The net moment changes by −0.099 and +0.069 μB per formula unit.", "Its elastic constants didn't settle whether the structure is mechanically stable, and these results are for it with its symmetry kept."]}, "run_times": {"this_property": ["r²SCAN relaxation in a fixed cell, 7 runs (6 atoms, 512 k-points, spin-polarised): from 12 s to 22 s (both of those: 2 steps) on 16 vCPUs (AMD EPYC), summing to 1.9 min."]}}